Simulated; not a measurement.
{"formula": "Y3Ir2Si3", "space_group": "Cmcm", "property": "electric field gradients and quadrupole couplings", "method": {"name": "r²SCAN", "program": "dft", "known_error": "These runs use's own PAW data, which differ from the ground state's."}, "notes": ["The gradients are for atoms at rest. Vzz is the tensor's principal value of largest size. A coupling is the size of eQVzz/h, for the isotope's tabulated quadrupole moment Q (Stone, IAEA, INDC(NDS)-0833, 2021). A site's number counts its element's sites in the structure's order.", "Spin–orbit coupling is left out, which can move the gradients at and beside Ir. In our tests it moved some heavy elements' by next to nothing, and Bi's in Bi₂Se₃ by over half."], "caution": "Some of these results are doubtful; see the notes after them.", "structure": {"cell": {"a": 4.186, "b": 10.673, "c": 13.628}, "sites": [["Y", "4c", 0, 0.1445, 0.25], ["Y", "8f", 0, 0.4225, 0.1151], ["Ir", "8f", 0, 0.2865, 0.5812], ["Si", "4c", 0, 0.8339, 0.25], ["Si", "8f", 0, 0.1132, 0.039]], "relaxed_in": "r²SCAN", "starting_structure": "a calculated one, made by putting other elements into a structure from the Materials Project or the Crystallography Open Database and relaxing it with the learned potential PET-OMat"}, "values": {"sites": {"Y1": {"Vzz_1e21_V_per_m2": -6.82, "asymmetry": 0.35}, "Y2": {"Vzz_1e21_V_per_m2": -2.06, "asymmetry": 0.21}, "Ir": {"Vzz_1e21_V_per_m2": 14.0, "asymmetry": 0.7, "Vzz_axis": "at 89° to its shortest bond (to Si)", "isotope": "191Ir", "quadrupole_coupling_size_MHz": 276, "highest_NQR_line_MHz": 149}, "Si1": {"Vzz_1e21_V_per_m2": -3.04, "asymmetry": 0.19}, "Si2": {"Vzz_1e21_V_per_m2": 2.61, "asymmetry": 0.76}}}, "ground_state": {"method": "r²SCAN", "program": "dft", "energy_above_hull_meV_per_atom": 9, "magnetic_order": "none"}, "notes_on_the_results": {"notes": ["By Löwdin's projections in the DFT code, Ir's d orbitals hold 8.08 electrons, and dxy + dx²−y² − (dxz + dyz)/2 − dz² is +0.05, with z along the axis of Vzz. These counts move charge from anions to cations, so they compare only between sites with like neighbours, and to about 0.03 electron. A positive imbalance makes Vzz more positive, but uneven p orbitals, which aren't counted, often outweigh it.", "The gradient at Ir is less sure than the known error says.", "At Y1, Y2, Si1 and Si2, a coarser mesh of k-points may change the gradient by up to a quarter, or by 0.04 × 10²¹ V/m² where it is small."]}, "run_times": {"this_property": ["r²SCAN single point with electric field gradients (16 atoms, 648 k-points): 1.9 min on 4 vCPUs (Intel Xeon).", "r²SCAN single point with electric field gradients on a coarser k-mesh as a check (16 atoms, 324 k-points): 35 s on 4 vCPUs (Intel Xeon).", "r²SCAN single point (16 atoms, 324 k-points): 17 s on 16 vCPUs (AMD EPYC).", "Together these used 15 vCPU-minutes."]}}